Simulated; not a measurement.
{"formula": "MnAs3O9", "space_group": "C222_1", "property": "relaxed structure and formation energy", "method": {"name": "r²SCAN+U (U = 1.7 eV on Mn)", "program": "dft", "known_error": "On oxides and halides with a U in our tests, it missed measured formation enthalpies by 0.03 eV per atom and volumes by 1% on average. Its competing phases and elements may have used any of our builds. Put on one zero, their energies agreed within 0.13 meV per atom in nine of ten, but about one magnetic run in fifty ended in another state."}, "notes": ["A learned potential took the relaxation's first steps, and DFT finished it. No distortion of lower symmetry was looked for, except any that an order of spins or orbitals brings, so the crystal may be unstable against one.", "The hull is built from a list of measured and predicted phases of these elements, in the same method. Most of those were relaxed by a learned potential and then loosely by DFT, which in a few left the potential's cell as it was.", "The energies of the metals with a U, and of O₂, F₂ and Cl₂, each have a shift that is fitted to measured formation enthalpies.", "A label such as As1 counts that element's sites, in the structure's order.", "The formation energy is relative to Mn's fitted energy, black As (not its usual form) and O₂'s fitted energy.", "Our list of phases has no other structure of this formula, so none was compared.", "Its gap is called direct or indirect in the zone of the magnetic cell, which is twice as large as the crystal's primitive cell and folds its bands.", "In our tests on oxides, the gap in r²SCAN with a U missed measured ones by 0.5 eV on average, and was about as often too wide as too narrow.", "r²SCAN+U can choose the wrong magnetic order, or give one to a crystal that really has none."], "caution": "Some of these results are doubtful; see the notes after them.", "structure": {"cell": {"a": 9.112, "b": 9.734, "c": 7.299}, "sites": [["Mn", "4a", 0.1833, 0, 0], ["As", "4a", 0.7452, 0, 0], ["As", "8c", 0.0162, 0.2967, 0.4642], ["O", "4b", 0, 0.3713, 0.25], ["O", "8c", 0.0205, 0.1306, 0.046], ["O", "8c", 0.1173, 0.3768, 0.9125], ["O", "8c", 0.1807, 0.3468, 0.5376], ["O", "8c", 0.1894, 0.0523, 0.6974]], "relaxed_in": "r²SCAN+U (U = 1.7 eV on Mn)", "before_relaxation": {"source": "a calculated one from the Alexandria database", "space_group": "C222_1", "cell": {"a": 9.321, "b": 9.956, "c": 7.449}, "sites": [["Mn", "4a", 0.187, 0, 0], ["As", "4a", 0.7447, 0, 0], ["As", "8c", 0.0145, 0.296, 0.4638], ["O", "4b", 0, 0.3717, 0.25], ["O", "8c", 0.0209, 0.1299, 0.0438], ["O", "8c", 0.1185, 0.3762, 0.9126], ["O", "8c", 0.1788, 0.3453, 0.5379], ["O", "8c", 0.1889, 0.0495, 0.6979]]}}, "values": {"formation_energy_eV_per_atom": -1.37, "energy_above_hull_meV_per_atom": 121, "band_gap_eV": 0.67, "gap_is_direct": false, "least_direct_gap_eV": 0.8, "density_g_per_cm3": 4.35, "volume_Å3_per_atom": 12.45, "magnetic_order": "antiferromagnetic", "kind_of_order_is_decided_in_this_method": true, "net_moment_μB_per_formula_unit": 0.0, "dimensions_of_bonding": 3, "is_polar": false, "nearest_neighbours_Å": {"As–O": 1.64, "Mn–O": 1.96}, "neighbours": {"Mn": "6 O (2 at 1.96, 2 at 1.98 and 2 at 2.27 Å) [MnO₆ octahedron, uneven bonds, angles 83 to 101°]", "As1": "4 O (2 at 1.64 and 2 at 1.79 Å)", "As2": "4 O at 1.65 to 1.73 Å [AsO₄ tetrahedron, angles 103 to 119°]", "O1 and O3": "2 As at 1.70 to 1.79 Å (126 to 130° apart)", "O2 and O4": "1 As at 1.65 to 1.66 Å and 1 Mn at 1.96 to 1.98 Å (As–O–Mn 138 to 140°)", "O5": "1 As at 1.64 Å and 1 Mn at 2.27 Å (As–O–Mn 143°)"}, "lowest_mixture_of_other_formulas": [{"formula": "MnAs2O7", "space_group": "P-1", "share_of_atoms": 0.385, "formation_energy_eV_per_atom": -1.481, "structure_is_from": "our own calculations"}, {"formula": "MnAs2O6", "space_group": "P-31m", "share_of_atoms": 0.346, "formation_energy_eV_per_atom": -1.639, "structure_is_from": "the Materials Project"}, {"formula": "As2O5", "space_group": "P2_12_12_1", "share_of_atoms": 0.269, "formation_energy_eV_per_atom": -1.315, "structure_is_from": "the Materials Project"}], "energy_above_that_mixture_meV_per_atom": 121}, "notes_on_the_results": {"notes": ["Through its 6 O, Mn shares corners with 6 As. Through its 4 O, each As shares corners with 2 Mn and 2 As (As–O–As 126 to 130°).", "Occupations of the d shells' natural orbitals, out of 1 for each spin, with U = 1.7 eV on Mn: Mn, majority 0.99 × 3, 0.98, 0.43 and minority 0.20, 0.12, 0.07, 0.06 × 2.", "The electrons with a U may settle in several states, and this is the lowest that a search found in this cell."]}, "run_times": {"relaxation_and_ground_state": ["The learned potential PET-OMat, first guess at the structure, which DFT may not use (26 atoms): 9 s on 4 vCPUs (AMD EPYC).", "r²SCAN+U single point, 5 runs (26 atoms, spin-polarised): from 31 s (36 k-points, light settings) to 44 s (32 k-points) on 4 vCPUs (AMD EPYC), summing to 3.0 min.", "r²SCAN+U single point, 14 runs (spin-polarised): from 11 s (52 atoms, 8 k-points, light settings) to 67 s (52 atoms, 64 k-points) on 16 vCPUs (AMD EPYC), summing to 6.0 min.", "r²SCAN+U search for the lowest filling of the orbitals (26 atoms, 8 k-points, spin-polarised, light settings): 45 s on 4 vCPUs (AMD EPYC).", "r²SCAN+U search for the lowest filling of the orbitals (52 atoms, 9 k-points, spin-polarised, light settings): 19 s on 16 vCPUs (AMD EPYC).", "r²SCAN+U relaxation (26 atoms, 60 k-points, spin-polarised, 8 steps): 49 s on 16 vCPUs (AMD EPYC).", "r²SCAN+U single point with band energies, 2 runs (52 atoms, 64 k-points, spin-polarised): 2.0 min (bands at 45 k-points) and 2.5 min (bands at 78 k-points) on 16 vCPUs (AMD EPYC).", "Together these used 3.3 vCPU-hours."]}}